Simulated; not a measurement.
{"formula": "AlNbO4", "space_group": "C2/m", "property": "lattice thermal conductivity", "of": {"temperature_K": 300}, "method": {"name": "the phonons' Boltzmann equation with three-phonon, four-phonon and isotope scattering, and wave-like tunnelling between branches, on forces from r²SCAN", "program": "The DFT code, phono3py 4.13 and FourPhonon 1.3, with our own scripts for the force constants", "known_error": "In our test of r²SCAN near 300 K on 44 crystals that are bonded in three dimensions, it lay typically 13% above single crystals' measured values and 50% above polycrystals', and one in ten was off by a factor of 2."}, "notes": ["The crystal is taken as perfectly ordered, and any mixing of its elements on one kind of site, as in a solid solution, would usually lower the conductivity, and greatly if their masses differ widely.", "The conductivity is a mean over directions, for the perfect lattice as it is at 0 K, whether or not that survives to this temperature.", "The force constants were fitted to the forces in 118 randomly displaced supercells, with Born charges found by perturbation theory with r²SCAN.", "The strongest bonds set the cubic forces' share, which says little of a loosely held atom.", "The carriers' medians are weighted by the heat that each mode carries, and that of the free path needn't be the product of the other two. These medians follow whichever modes still carry the heat, so more scattering can raise them.", "Branches are counted from the lowest at each wavevector.", "The phonons' mesh has 910 wavevectors, and a listed mode's share of the heat is that of all its equivalent wavevectors together. The modes nearest Γ also stand for the longer waves that the mesh misses, so their shares, and those of the lowest frequencies, depend on the mesh.", "Tunnelling between branches is in the conductivity, and is left out of the shares of the heat and of the medians.", "The grains' walls are taken to scatter every phonon. The values by axis within one grain have the bulk crystal's tunnelling.", "Wavevectors q are in the reciprocal axes of the conventional cell.", "The remaining notes are on the crystal's structure and ground state.", "A crystal with this formula and space group has been made, but this one began from another, predicted structure, and needn't have the same arrangement of atoms.", "In a wide-gap oxide of Ti, V, Nb, Ta, Mo or W, the gap in r²SCAN is typically 0 to 15% below the measured edge of absorption, by our tests."], "caution": "The crystal's structure or ground state is in some doubt; see the notes after the results.", "values": {"conductivity_W_per_m_K": 12, "conductivity_by_axis_W_per_m_K": {"a": 10, "b": 15, "c": 11}, "principal_conductivities_W_per_m_K": [10, 12, 15], "isotopically_pure_conductivity_W_per_m_K": 12, "conductivity_in_100_nm_grains_W_per_m_K": 7.0, "conductivity_by_axis_within_one_100_nm_grain_W_per_m_K": {"a": 5.4, "b": 9.1, "c": 6.3}, "frequency_below_which_heat_is_carried_in_100_nm_grains_cm-1": {"50%": 110, "90%": 307}, "percent_of_heat_by_the_lowest_three_branches_in_100_nm_grains": 66, "lattice_thermal_diffusivity_mm2_per_s": 4.9, "isochoric_heat_capacity_MJ_per_m3_K": 2.47, "heat_carriers": {"median_free_path_nm": 57, "median_speed_km_per_s": 3.7, "median_lifetime_ps": 13, "percent_of_heat_capacity_that_carries_half_the_heat": 0.78}, "frequency_below_which_heat_is_carried_cm-1": {"50%": 78, "90%": 230}, "percent_of_heat_by_frequency_cm-1": {"0 to 50": 28, "50 to 100": 37, "100 to 150": 17, "150 to 200": 7, "200 to 250": 3, "250 to 300": 3, "300 to 350": 2, "over 350": 4}, "percent_of_heat_by_branch": {"1": 34, "2": 25, "3": 21, "4": 3, "5": 2, "6": 3, "7 to 36": 12}, "modes_that_carry_the_most_heat": [{"branch": 1, "at": "q = (0, 1/13, 0)", "equivalent_wavevectors": 2, "frequency_cm-1": 25, "speed_km_per_s": 3.7, "lifetime_ps": 260, "percent_of_heat": 3.8}, {"branch": 1, "at": "q = (0, 0, 1/7)", "equivalent_wavevectors": 2, "frequency_cm-1": 28, "speed_km_per_s": 3.7, "lifetime_ps": 210, "percent_of_heat": 3.1}, {"branch": 1, "at": "q = (1/5, 0, 0)", "equivalent_wavevectors": 2, "frequency_cm-1": 21, "speed_km_per_s": 3.5, "lifetime_ps": 300, "percent_of_heat": 3.0}, {"branch": 2, "at": "q = (0, 0, 1/7)", "equivalent_wavevectors": 2, "frequency_cm-1": 29, "speed_km_per_s": 3.8, "lifetime_ps": 140, "percent_of_heat": 2.2}, {"branch": 3, "at": "q = (1/5, 1/13, 0)", "equivalent_wavevectors": 4, "frequency_cm-1": 69, "speed_km_per_s": 7.4, "lifetime_ps": 23, "percent_of_heat": 2.1}, {"branch": 2, "at": "q = (0, 1/13, 0)", "equivalent_wavevectors": 2, "frequency_cm-1": 26, "speed_km_per_s": 3.8, "lifetime_ps": 130, "percent_of_heat": 1.9}, {"branch": 1, "at": "q = (1/5, 1/13, 0)", "equivalent_wavevectors": 4, "frequency_cm-1": 35, "speed_km_per_s": 3.9, "lifetime_ps": 74, "percent_of_heat": 1.9}, {"branch": 3, "at": "q = (1/5, 0, 0)", "equivalent_wavevectors": 2, "frequency_cm-1": 47, "speed_km_per_s": 7.8, "lifetime_ps": 35, "percent_of_heat": 1.8}], "heat_capacity_weighted_anharmonic_linewidth_percent_of_frequency": 1.6, "cubic_forces_at_classical_thermal_displacements_percent_of_harmonic": 13, "four_phonon_percent_of_heat_carrying_phonons_scattering": 7, "tunnelling_percent_of_conductivity": 3}, "measured": ["Measured: thermal conductivity 2 W/(m K) (polycrystal, 90.6% dense, 298 K, laser flash with DSC heat capacity)."], "structure": {"cell": {"a": 11.828, "b": 3.769, "c": 6.611, "beta": 105.91}, "sites": [["Al", "4i", 0.0994, 0, 0.1814], ["Nb", "4i", 0.1905, 0, 0.7521], ["O", "4i", 0.0624, 0, 0.8778], ["O", "4i", 0.1291, 0, 0.4748], ["O", "4i", 0.2659, 0, 0.1721], ["O", "4i", 0.3651, 0, 0.8056]], "relaxed_in": "r²SCAN", "starting_structure": "a calculated one from the Materials Project"}, "ground_state": {"method": "r²SCAN", "program": "dft", "energy_above_hull_meV_per_atom": 51, "magnetic_order": "none"}, "notes_on_the_results": {"notes": ["The direction of the lowest principal value lies 14° from a.", "The conductivity would be 7% higher without four-phonon scattering, and unchanged in the relaxation-time approximation.", "Our own correction for the longest sound waves, which phono3py's mesh samples poorly, gives 14% of the conductivity.", "Tunnelling isn't calculated again for the mean values without four-phonon scattering, with one isotope of each element and in grains, but is held at 0.37 W/(m K).", "By the fitted force constants, the lowest optical mode at Γ is 134 cm⁻¹, moving the atoms mostly along b, with 81% of its kinetic energy on Nb; and the lowest mode of the waves that double the cell, at the zone-boundary point q = (1, 0, 0), is 69 cm⁻¹, moving the atoms mostly along b, with 65% of its kinetic energy on Nb, 25% on O and 10% on Al.", "A separate calculation of its harmonic spectrum, by frozen waves, found no imaginary mode at its own wavevectors.", "The remaining notes are on the crystal's structure and ground state.", "The crystal lies 51 meV per atom above another structure of this formula, one from the Materials Project in space group C2/m too but with its atoms arranged differently."]}, "run_times": {"this_property": ["Drawing of randomly displaced supercells: 2 s on 4 vCPUs (Intel Xeon).", "r²SCAN single point, 88 runs: from 9 s (36 atoms, 2×2×2 k-mesh) to 23 s (48 atoms, 2×2×2 k-mesh) on 4 vCPUs (AMD EPYC), summing to 24 min.", "r²SCAN single point, 34 runs (60 atoms): from 9 s (8 k-points) to 16 s (2×2×2 k-mesh) on 16 vCPUs (AMD EPYC), summing to 6.4 min.", "r²SCAN DFPT permittivity and Born charges with their ground state (12 atoms, 72 k-points, further k-points of its own for the field's response): 9 s on 16 vCPUs (AMD EPYC).", "phono3py and FourPhonon, phonon Boltzmann transport with three-phonon scattering and randomly sampled four-phonon processes, after a fit of force constants to given forces (12 atoms, 910 three-phonon q-points): 7.9 min on 16 vCPUs (Intel Xeon).", "Together these used 5.5 vCPU-hours."]}}